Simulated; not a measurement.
{"formula": "RaAc2ZnS5", "space_group": "I4/mcm", "property": "electric field gradients and quadrupole couplings", "method": {"name": "r²SCAN+rVV10", "program": "dft", "known_error": "In our tests on 74 crystals, 83 quadrupole couplings of various elements lay typically 10% from the measured ones, and within 25% four times in five, though small ones can be far off."}, "notes": ["The gradients are for atoms at rest. Vzz is the tensor's principal value of largest size. A coupling is the size of eQVzz/h, for the isotope's tabulated quadrupole moment Q (Stone, IAEA, INDC(NDS)-0833, 2021). A site's number counts its element's sites in the structure's order.", "We haven't compared a gradient at Ra and Ac with measurement, so the known error doesn't cover it.", "The values leave out spin–orbit coupling.", "The remaining notes are on the crystal's structure and ground state.", "Nearly all the compounds of Ra from which the hull is built are copies of like elements' compounds, so a missing competing phase is likelier than usual.", "The gap in r²SCAN+rVV10 is typically 20 to 30% too narrow, by our tests.", "With spin–orbit coupling a gap in r²SCAN+rVV10 is usually too narrow, so it needn't be nearer the real one than the gap without."], "values": {"sites": {"Ra": {"Vzz_1e21_V_per_m2": -9.41, "asymmetry": 0.0}, "Zn": {"Vzz_1e21_V_per_m2": -2.56, "asymmetry": 0.0, "Vzz_axis": "along c", "isotope": "67Zn", "quadrupole_coupling_size_MHz": 7.56, "highest_NQR_line_MHz": 2.27}, "Ac": {"Vzz_1e21_V_per_m2": -11.7, "asymmetry": 0.2}, "S1": {"Vzz_1e21_V_per_m2": -1.35, "asymmetry": 0.0, "isotope": "33S", "quadrupole_coupling_size_MHz": 2.27, "highest_NQR_line_MHz": 1.14}, "S2": {"Vzz_1e21_V_per_m2": 3.36, "asymmetry": 0.25, "isotope": "33S", "quadrupole_coupling_size_MHz": 5.63, "highest_NQR_line_MHz": 2.85}}}, "structure": {"cell": {"a": 8.23, "c": 13.79}, "sites": [["Ra", "4a", 0, 0, 0.25], ["Zn", "4b", 0, 0.5, 0.25], ["Ac", "8h", 0.1632, 0.6632, 0], ["S", "4c", 0, 0, 0], ["S", "16l", 0.1476, 0.6476, 0.3612]], "relaxed_in": "r²SCAN+rVV10", "starting_structure": "a guess, made by putting other elements into another crystal's structure, with its cell estimated from like compounds, by learned potentials and a fit to DFT's volumes"}, "ground_state": {"method": "r²SCAN+rVV10", "program": "dft", "energy_above_hull_meV_per_atom": 0, "magnetic_order": "none"}, "run_times": {"this_property": ["r²SCAN+rVV10 single point with electric field gradients (18 atoms, 5×5×5 k-mesh): 28 s on 16 vCPUs (Intel Xeon)."]}}